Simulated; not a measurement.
{"formula": "BaO2", "space_group": "C2/c", "property": "lattice thermal conductivity", "of": {"temperature_K": 300}, "method": {"name": "the phonons' Boltzmann equation with three-phonon, four-phonon and isotope scattering, and wave-like tunnelling between branches, on forces from r²SCAN", "program": "The DFT code, phono3py 4.13 and FourPhonon 1.3, with our own scripts for the force constants", "known_error": "In our tests near 300 K, some in PBEsol, crystals that were too anharmonic for this method or had imaginary modes came out at 0.3 to 4 times the measured value."}, "notes": ["Wavevectors q are in the reciprocal axes of the conventional cell.", "The remaining notes are on the crystal's structure and ground state.", "The gap in r²SCAN is typically 20 to 30% too narrow, by our tests."], "caution": "Some of these results are doubtful; see the notes after them.", "values": {"conductivity_W_per_m_K": null}, "structure": {"cell": {"a": 6.978, "b": 4.308, "c": 6.764, "beta": 101.95}, "sites": [["Ba", "4e", 0, 0.1712, 0.25], ["O", "8f", 0.1882, 0.371, 0.9433]], "relaxed_in": "r²SCAN", "starting_structure": "a calculated one from the Alexandria database"}, "ground_state": {"method": "r²SCAN", "program": "dft", "energy_above_hull_meV_per_atom": 32, "magnetic_order": "none"}, "notes_on_the_results": {"notes": ["The conductivity isn't settled, since the calculation gives its phonons a mean width of 26.0% of their frequencies, counting none as over 100%, which is too wide for the method, whose limit is 8%. That width may be the method's error, since the crystal has stiff bonds, with phonons up to 941 cm⁻¹, and where such bonds swing, as in a molecular ion, this method can overstate four-phonon scattering. Without four-phonon scattering, whose calculated rates are unsure once they are so high, the mean width would be 6.2%. The fitted force constants give no imaginary phonon.", "The solution itself came to 1.12 W/(m K), as a mean over directions. That and the figures below may be far off, and count as no values. In our tests, crystals that were too anharmonic mostly came out at 0.4 to 0.9 times their measured conductivities, but CuI at 4 times. The force constants were fitted to the forces in 244 randomly displaced supercells, with Born charges found by perturbation theory with r²SCAN.", "By direction, the solution came to 1.25 W/(m K) along a, 0.99 along b and 1.16 along c, and its principal values are 0.99, 1.05 and 1.32. The lowest lies along b.", "The heat capacity is 2.15 MJ/(m³ K). In displacements as large as classical thermal motion's, the cubic forces are 23% of the harmonic ones. The strongest bonds set that figure, which says little of a loosely held atom. Over all the modes, most of which carry little heat, the phonons' widths are on average 26.0% of their frequencies, and would be 6.2% without four-phonon scattering. Four-phonon collisions make 35% of the scattering of those that carry the heat.", "Half of the heat is carried by phonons below 59 cm⁻¹, and nine tenths below 238, in a spectrum that reaches 941 and whose widest gap runs from 370 to 936. Half is carried by free paths of over 3.6 nm, in modes that hold 2.0% of the heat capacity. Half is carried by phonons that are faster than 2.2 km/s, and half by those that live longer than 1.8 ps. These medians follow whichever modes still carry the heat, so more scattering can raise them.", "By frequency, in steps of 50 cm⁻¹ from zero, the shares of the heat are 43, 33, 9, 2, 5 and 4%, with 5% above 300. By branch, counted from the lowest at each wavevector, the first 6 carry 19, 24, 21, 12, 6 and 1%, and the other 12 together 16%.", "These are the 8 modes with the largest shares of the heat on this mesh of 2,106 wavevectors, each with its number of equivalent wavevectors, its frequency, speed and lifetime, and their joint share: branch 3 at q = (0, 0, 1/9), ×2, 25 cm⁻¹, 4.4 km/s, 20 ps, 3.3%; branch 3 at q = (1/9, 0, 0), ×2, 25 cm⁻¹, 4.7 km/s, 13 ps, 2.3%; branch 2 at q = (1/9, 0, −1/9), ×2, 17 cm⁻¹, 2.6 km/s, 36 ps, 1.9%; branch 3 at q = (1/9, 1/13, −1/9), ×4, 42 cm⁻¹, 4.5 km/s, 5.6 ps, 1.6%; branch 3 at q = (1/9, 0, −1/9), ×2, 34 cm⁻¹, 4.8 km/s, 8.4 ps, 1.6%; branch 1 at q = (1/9, 0, −1/9), ×2, 16 cm⁻¹, 2.2 km/s, 37 ps, 1.6%; branch 3 at q = (0, 1/13, 0), ×2, 27 cm⁻¹, 4.4 km/s, 7.8 ps, 1.5%; branch 2 at q = (1/9, 1/13, 1/9), ×4, 26 cm⁻¹, 2.4 km/s, 19 ps, 1.4%. The modes nearest Γ also stand for the longer waves that the mesh misses, so their shares, and those of the lowest frequencies, depend on the mesh. The four-phonon rates are sampled at random, so the lifetime and share of a mode that is scattered mostly that way can be far off.", "It would be 56% higher without four-phonon scattering, the same with one isotope of each element, and the same by relaxation times, which treat every collision as resisting the flow. Tunnelling between modes gives 27% of it, or 0.30 W/(m K), which is left out of the shares of the heat above. Our own correction for the longest sound waves, which phono3py's mesh samples poorly, gives 7% of the conductivity. In grains of 100 nm, whose walls scatter every phonon, it is 1.02 W/(m K), or 91% as much. Of the heat in those grains, tunnelling aside, half is carried below 69 cm⁻¹ and nine tenths below 249, and the lowest three branches carry 61%. With the bulk crystal's tunnelling, the conductivity within such a grain is 1.14 W/(m K) along a, 0.94 along b and 1.02 along c. Tunnelling isn't calculated again for the mean values without four-phonon scattering, with one isotope of each element and in grains, but is held at 0.30 W/(m K).", "By the fitted force constants, the lowest optical mode at Γ is 70 cm⁻¹, moving the atoms mostly along a, with 95% of its kinetic energy on Ba; and the lowest mode of the waves that double the cell, at q = (0, 0, 1/2), is 44 cm⁻¹, with 89% of its kinetic energy on Ba and 11% on O.", "At 300 K its phonons are strongly damped. Heat then also shifts their frequencies, which is left out, and can change the value by a third or more. The widths and the four-phonon share may be too high, and the conductivity too low, since the crystal has stiff bonds, with phonons up to 941 cm⁻¹, and where such bonds swing, as in a molecular ion, this method can overstate four-phonon scattering.", "A separate calculation of its harmonic spectrum, by frozen waves, found no imaginary mode at its own wavevectors.", "The remaining notes are on the crystal's structure and ground state.", "The crystal lies 32 meV per atom above another structure of this formula, a measured one (COD 9013413) in space group I4/mmm."]}, "run_times": {"this_property": ["Drawing of randomly displaced supercells: 1 s on 4 vCPUs (Intel Xeon).", "r²SCAN single point, 248 runs: from 6 s (18 atoms, 2×2×2 k-mesh) to 26 s (30 atoms, 15 k-points) on 4 vCPUs (AMD EPYC), summing to 42 min.", "r²SCAN DFPT permittivity and Born charges with their ground state (6 atoms, 96 k-points, further k-points of its own for the field's response): 8 s on 16 vCPUs (AMD EPYC).", "phono3py and FourPhonon, phonon Boltzmann transport with three-phonon scattering and randomly sampled four-phonon processes, after a fit of force constants to given forces (6 atoms, 2,106 three-phonon q-points): 6.2 min on 16 vCPUs (AMD EPYC).", "Together these used 4.5 vCPU-hours."]}}